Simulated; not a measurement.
{"material": "amorphous SiO₂/largely crystalline HfO₂ with an oxide layer of 50% Sc and 50% Sr", "family": "dipole layers between amorphous silica and largely crystalline hafnia", "design": {"dopant": "Sr", "codopant": "Sc", "share": 50}, "added_cations_1e14_per_cm2": {"Sc": 3.63, "Sr": 3.63}, "method": "Learned potentials made this structure. NEP89 quenched the two films, and PET-MAD relaxed them, and then, with every mass set to 25 u, melted the middle of the stack at 5000 K, held it at 3200 K for 4.5 ps, cooled it to 1400 K in 9 ps and then to 100 K, and relaxed it. r²SCAN at 500 eV (PAW, Γ point, dipole correction) then relaxed it for up to 12 steps, towards 0.12 eV/Å. Atoms tagged 0 stayed where the potentials put them, and those tagged 2 moved as one body. The undoped stacks' and crystalline oxides' values were calculated beforehand in the DFT code, with the same PAW files. A threshold shift is the vacuum step of a blank, which is the same stack with a layer of HfO₂, less this stack's.", "check_against_measurements": "This method missed its check: for six elements, differences between mean shifts were 0.32 V off, where 0.25 was allowed and predicting no change gives 0.44. That supports a large change's direction, and not its size. The other quantities are unchecked. Measured with Sc alone, in other stacks: −0.05 V for a whole film of its oxide, with fixed charge taken out (Adachi et al., ECS Transactions 11(4), 157, 2007). Measured with Sr alone, in other stacks: the most negative of five caps of unknown dose (Kirsch et al., Applied Physics Letters, 2008), whose shifts were 0.25 to 0.6 V in size (Sivasubramani et al., VLSI Symposium 2007).", "limits": "There is no silicon channel, gate metal or fixed charge, and the layer was put at the interface by hand. The potentials have no explicit long-range electrostatics. PET-MAD's energies favour large dipoles more than r²SCAN's do, so it probably exaggerates differences between layers. The slab's free faces can set its gap. The melt's height is fixed by an assumed volume for each oxide, which the added thickness mostly repeats.", "note": "This is one small glass. Its step scatters from glass to glass by 0.6 to 1.2 V, depending on the layer, so only the mean of many is a prediction. A state's shares are as the DFT code divides it among the atoms, and another division would give other shares.", "zero_of_the_shifts": "The blank only adds HfO₂ to HfO₂, which should shift nothing, yet its vacuum step lies 0.26 ± 0.05 V from that of the stack with no layer, for an unknown cause. So the zero of these shifts is unsure by about that much, and those from the blank were mostly more negative than the measured ones.", "threshold_shift_of_all_cells_V": {"mean": -0.715, "standard_error": 0.079, "cells": 128, "mean_from_the_stack_with_no_layer": -0.45}, "r2SCAN": {"vacuum_step_hafnia_less_silica_eV": -1.227, "slab_gap_eV": 4.408, "highest_filled_state_shares": {"Si": 0.0, "O": 0.93, "Hf": 0.04, "Sr": 0.01, "Sc": 0.02}, "lowest_empty_state_shares": {"Si": 0.0, "O": 0.4, "Hf": 0.6, "Sr": 0.0, "Sc": 0.0}, "threshold_shift_V": -0.865, "largest_force_left_eV_per_angstrom": 0.21, "dopants": {"Sc": {"effective_coordination_number": 4.65, "oxygen_bond_angstrom": 2.076, "share_of_its_oxygens_on_Si": 0.72, "share_of_its_oxygens_on_Hf": 0.28}, "Sr": {"effective_coordination_number": 5.15, "oxygen_bond_angstrom": 2.506, "share_of_its_oxygens_on_Si": 0.5, "share_of_its_oxygens_on_Hf": 0.5}}, "Si_O_Si_bridges": 40, "oxygens_on_one_Si": 16, "O_O_bonds": 0}, "structure_from_the_learned_potentials": {"cell_angstrom": [10.5, 10.5, 29.0], "elements": "Si O Si Si Si O O O O Si O O Si O O O O O Si O O Si O O Si Si O Si O Si O O O O Si O O Si O Si O O O Si Si O Si Si Si O Si O O O Si O O O O O O O O Si O O O O O Si O O O Hf Hf Hf Hf Hf Hf O Hf O Hf O O O O O Hf Hf O O O O Hf O O O Hf O O O O O Hf O O O O Hf Hf Hf Hf O O O O O O O O Hf O Hf O O O Hf O O O O Hf O O O O Hf O Hf O O Hf O Sr Sr Sc O O Sr O Sc O O O Sc O Sr O O O Sc", "tags": "111101100011101111100011001001100010010001111001001111000110010000110111121221211111212122211222211112121211212212112211112112211122112222221222111111111111111111", "positions_angstrom": [[8.987, 8.236, 14.951], [7.848, 0.404, 12.162], [4.863, 8.699, 10.315], [2.429, 7.494, 9.532], [8.864, 7.868, 6.399], [0.493, 0.422, 14.221], [3.238, 8.814, 10.063], [5.533, 2.681, 6.737], [7.373, 4.471, 6.097], [2.384, 2.802, 8.952], [2.107, 9.266, 12.891], [9.27, 4.191, 10.369], [4.884, 3.829, 11.275], [10.433, 10.126, 8.628], [5.172, 10.351, 10.556], [8.904, 1.142, 9.909], [8.001, 8.325, 10.631], [3.129, 1.565, 9.694], [7.452, 7.592, 9.322], [9.747, 3.645, 5.448], [7.304, 3.575, 8.541], [9.928, 2.061, 5.828], [8.759, 9.712, 15.594], [10.31, 10.114, 11.835], [4.35, 5.27, 8.857], [6.373, 3.944, 7.247], [5.164, 7.985, 11.73], [0.784, 9.171, 7.615], [3.167, 4.187, 8.737], [2.268, 5.476, 11.953], [1.88, 6.492, 10.696], [6.188, 0.344, 5.718], [8.029, 0.079, 7.563], [1.421, 7.861, 8.301], [0.068, 3.523, 11.036], [2.064, 2.247, 7.489], [4.922, 0.519, 8.07], [5.301, 3.08, 14.0], [10.311, 8.581, 6.478], [8.949, 4.845, 6.229], [3.718, 6.763, 8.936], [0.058, 1.279, 18.178], [2.811, 6.29, 13.221], [8.435, 4.659, 9.071], [4.663, 1.085, 9.614], [1.906, 10.106, 6.932], [2.13, 1.106, 6.356], [9.269, 0.807, 11.476], [5.07, 1.144, 6.57], [5.334, 5.141, 7.588], [2.792, 9.282, 16.403], [5.638, 9.8, 13.346], [5.305, 2.331, 10.557], [7.631, 5.98, 9.504], [7.746, 10.481, 5.958], [3.649, 1.097, 5.772], [9.071, 6.394, 5.724], [5.238, 4.944, 10.169], [6.437, 1.952, 14.292], [9.815, 1.931, 7.457], [0.899, 1.515, 5.357], [5.023, 4.158, 15.109], [9.45, 4.824, 7.786], [9.256, 0.728, 8.396], [8.181, 7.773, 7.884], [7.981, 8.925, 5.518], [3.315, 4.207, 11.602], [3.787, 1.073, 18.086], [8.751, 1.072, 5.24], [0.573, 9.635, 13.232], [5.888, 8.134, 9.184], [1.068, 3.077, 9.846], [1.808, 9.0, 19.787], [7.043, 9.114, 23.33], [3.542, 10.197, 19.621], [8.793, 6.53, 22.232], [5.291, 1.279, 22.229], [3.508, 4.894, 19.602], [5.291, 6.528, 22.233], [5.173, 6.988, 16.302], [7.067, 4.912, 19.601], [6.854, 0.946, 18.074], [8.549, 2.168, 18.187], [7.008, 8.75, 17.938], [1.79, 10.409, 23.7], [0.058, 6.292, 18.183], [0.046, 5.122, 21.752], [1.785, 6.22, 20.149], [0.042, 9.117, 23.331], [1.791, 6.529, 22.236], [0.038, 10.371, 21.747], [1.86, 1.006, 20.051], [8.967, 3.795, 19.389], [3.54, 10.366, 21.745], [0.042, 3.865, 23.333], [7.043, 2.392, 21.941], [1.789, 2.715, 23.757], [5.3, 6.235, 19.97], [8.793, 7.598, 18.288], [1.739, 2.963, 16.122], [8.761, 6.281, 20.082], [8.793, 7.966, 23.758], [10.454, 8.919, 18.013], [5.291, 10.407, 23.702], [5.306, 7.48, 18.2], [0.043, 7.647, 21.941], [1.951, 7.87, 16.349], [7.113, 6.228, 18.097], [8.79, 10.408, 23.706], [7.002, 10.049, 19.62], [8.793, 1.279, 22.231], [3.542, 9.115, 23.33], [0.059, 10.259, 19.603], [1.792, 7.969, 23.76], [5.296, 1.026, 20.153], [3.607, 8.96, 17.849], [7.044, 10.365, 21.746], [3.541, 7.641, 21.944], [8.762, 9.007, 19.82], [6.91, 3.522, 17.996], [4.153, 2.12, 13.312], [5.304, 2.379, 18.6], [0.041, 2.399, 21.938], [2.046, 2.182, 17.848], [1.595, 3.758, 19.225], [7.043, 7.642, 21.942], [8.789, 5.157, 23.703], [1.65, 7.568, 18.381], [8.722, 1.023, 20.012], [1.846, 0.088, 16.651], [5.292, 2.715, 23.755], [3.538, 5.114, 21.75], [0.066, 4.978, 19.69], [5.307, 3.76, 20.034], [7.039, 5.116, 21.747], [3.541, 2.392, 21.942], [5.29, 5.156, 23.705], [3.54, 3.864, 23.333], [8.793, 2.716, 23.759], [1.789, 1.281, 22.227], [3.845, 9.393, 15.196], [5.292, 7.966, 23.756], [7.042, 3.863, 23.331], [1.792, 5.158, 23.712], [6.98, 5.635, 15.691], [1.805, 2.353, 13.811], [5.897, 1.016, 12.558], [10.287, 8.374, 13.937], [10.072, 2.226, 11.921], [6.389, 10.309, 15.77], [3.764, 3.599, 17.994], [10.273, 0.44, 16.136], [3.375, 6.338, 18.213], [5.235, 8.997, 19.776], [5.831, 3.875, 12.58], [7.144, 8.752, 12.369], [7.725, 7.8, 13.988], [3.191, 5.501, 15.881], [8.985, 1.938, 16.316], [8.955, 7.18, 16.177], [0.89, 4.496, 12.101], [3.786, 8.483, 13.402]]}, "structure_after_r2SCAN": {"cell_angstrom": [10.5, 10.5, 29.0], "elements": "Si O Si Si Si O O O O Si O O Si O O O O O Si O O Si O O Si Si O Si O Si O O O O Si O O Si O Si O O O Si Si O Si Si Si O Si O O O Si O O O O O O O O Si O O O O O Si O O O Hf Hf Hf Hf Hf Hf O Hf O Hf O O O O O Hf Hf O O O O Hf O O O Hf O O O O O Hf O O O O Hf Hf Hf Hf O O O O O O O O Hf O Hf O O O Hf O O O O Hf O O O O Hf O Hf O O Hf O Sr Sr Sc O O Sr O Sc O O O Sc O Sr O O O Sc", "tags": "111101100011101111100011001001100010010001111001001111000110010000110111121221211111212122211222211112121211212212112211112112211122112222221222111111111111111111", "positions_angstrom": [[9.049, 8.232, 14.626], [7.977, 0.362, 12.141], [4.857, 8.711, 10.371], [2.434, 7.495, 9.537], [8.864, 7.868, 6.399], [0.638, 0.307, 14.118], [3.25, 8.815, 10.06], [5.533, 2.681, 6.737], [7.373, 4.471, 6.097], [2.384, 2.802, 8.952], [2.319, 9.159, 12.876], [9.235, 4.133, 10.366], [4.862, 3.872, 11.241], [10.433, 10.126, 8.628], [5.189, 10.377, 10.56], [8.931, 1.14, 9.908], [8.062, 8.384, 10.563], [3.147, 1.579, 9.707], [7.461, 7.597, 9.319], [9.747, 3.645, 5.448], [7.304, 3.575, 8.541], [9.928, 2.061, 5.828], [8.754, 9.75, 15.085], [10.494, 10.078, 11.719], [4.35, 5.27, 8.857], [6.373, 3.944, 7.247], [5.201, 8.075, 11.81], [0.784, 9.171, 7.615], [3.167, 4.187, 8.737], [2.224, 5.419, 11.915], [1.874, 6.491, 10.69], [6.188, 0.344, 5.718], [8.029, 0.079, 7.563], [1.421, 7.861, 8.301], [0.056, 3.479, 11.005], [2.064, 2.247, 7.489], [4.922, 0.519, 8.07], [5.405, 3.25, 13.854], [10.311, 8.581, 6.478], [8.949, 4.845, 6.229], [3.718, 6.763, 8.936], [-0.026, 1.805, 17.909], [2.747, 6.082, 13.247], [8.434, 4.656, 9.073], [4.679, 1.104, 9.609], [1.906, 10.106, 6.932], [2.13, 1.106, 6.356], [9.396, 0.747, 11.442], [5.07, 1.144, 6.57], [5.334, 5.141, 7.588], [2.739, 9.914, 16.143], [5.789, 9.932, 13.358], [5.345, 2.368, 10.527], [7.654, 5.989, 9.519], [7.746, 10.481, 5.958], [3.649, 1.097, 5.772], [9.071, 6.394, 5.724], [5.252, 4.979, 10.146], [6.636, 2.211, 14.026], [9.815, 1.931, 7.457], [0.899, 1.515, 5.357], [5.066, 4.219, 15.054], [9.45, 4.824, 7.786], [9.256, 0.728, 8.396], [8.181, 7.773, 7.884], [7.981, 8.925, 5.518], [3.269, 4.161, 11.482], [3.703, 1.552, 17.794], [8.751, 1.072, 5.24], [0.765, 9.538, 13.109], [5.887, 8.12, 9.248], [1.039, 3.054, 9.797], [1.683, 9.459, 19.378], [6.951, 9.557, 22.984], [3.467, 10.663, 19.297], [8.701, 6.972, 21.885], [5.198, 1.721, 21.883], [3.443, 5.39, 19.263], [5.198, 6.97, 21.886], [4.998, 7.603, 15.727], [6.977, 5.354, 19.229], [6.733, 1.381, 17.836], [8.467, 2.544, 17.874], [6.935, 9.182, 17.582], [1.697, 10.852, 23.354], [0.012, 6.812, 17.894], [-0.046, 5.564, 21.406], [1.748, 6.694, 19.794], [-0.05, 9.559, 22.985], [1.698, 6.971, 21.89], [-0.054, 10.813, 21.401], [1.775, 1.447, 19.728], [8.918, 4.271, 18.971], [3.447, 10.808, 21.399], [-0.05, 4.307, 22.987], [6.95, 2.834, 21.595], [1.697, 3.157, 23.41], [5.18, 6.692, 19.575], [8.678, 8.006, 17.95], [1.727, 3.422, 15.808], [8.629, 6.728, 19.707], [8.701, 8.408, 23.412], [10.268, 9.465, 17.573], [5.198, 10.849, 23.355], [5.187, 7.953, 17.759], [-0.05, 8.089, 21.595], [1.878, 8.528, 15.984], [6.924, 6.668, 17.701], [8.697, 10.85, 23.359], [6.903, 10.455, 19.31], [8.7, 1.722, 21.884], [3.45, 9.557, 22.983], [-0.031, 10.733, 19.264], [1.699, 8.411, 23.413], [5.187, 1.453, 19.828], [3.547, 9.443, 17.538], [6.951, 10.807, 21.399], [3.448, 8.083, 21.597], [8.687, 9.441, 19.478], [6.85, 3.944, 17.651], [4.317, 2.24, 13.141], [5.218, 2.841, 18.278], [-0.051, 2.841, 21.592], [1.94, 2.629, 17.548], [1.497, 4.234, 18.894], [6.95, 8.084, 21.596], [8.696, 5.599, 23.356], [1.61, 8.035, 17.983], [8.624, 1.468, 19.677], [1.751, 0.655, 16.513], [5.199, 3.157, 23.409], [3.446, 5.556, 21.403], [-0.005, 5.443, 19.351], [5.249, 4.211, 19.713], [6.947, 5.558, 21.401], [3.448, 2.834, 21.596], [5.197, 5.598, 23.359], [3.448, 4.306, 22.986], [8.701, 3.158, 23.412], [1.696, 1.723, 21.881], [3.809, 10.246, 15.01], [5.2, 8.408, 23.41], [6.95, 4.305, 22.984], [1.699, 5.6, 23.366], [6.848, 5.979, 15.32], [1.96, 2.256, 13.722], [6.031, 1.106, 12.43], [10.403, 8.268, 13.704], [10.142, 2.17, 11.907], [6.66, 10.798, 15.589], [3.679, 4.08, 17.705], [10.183, 0.452, 15.942], [3.296, 6.802, 17.785], [5.15, 9.401, 19.404], [5.819, 4.16, 12.505], [7.211, 8.811, 12.279], [7.843, 7.627, 13.684], [3.06, 5.553, 15.578], [8.736, 1.818, 16.081], [8.927, 7.327, 15.956], [0.849, 4.466, 12.041], [4.09, 8.725, 13.699]]}, "run_times": ["melt and quench of 2 cells with the learned potential PET-MAD, 64 runs (162 atoms): 1,805 to 4,701 s each on 4 vCPUs (AMD EPYC, Intel Xeon).", "r²SCAN relaxation, 128 runs (162 atoms): 118 to 1,779 s each on 16 vCPUs (AMD EPYC, Intel Xeon).", "HSE06 single point, 4 runs (162 atoms): 430 to 992 s each on 16 vCPUs (AMD EPYC, Intel Xeon)."]}